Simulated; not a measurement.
{"property": "hyperfine couplings of a paramagnetic defect, as ESR and ENDOR would see them", "host": "rock-salt MgO", "formula": "MgO", "defect": "Al on a site of Mg next to B on a site of Mg", "symbol": "Al_Mg–B_Mg", "charge": 1, "spin_S": "1/2", "method": "Every coupling is calculated by DFT, and not measured, in the plane-wave PAW program VASP 6.6.1 (a patched build), with the tensors as in Szász, Hornos, Marsman and Gali (Phys. Rev. B 88, 075202). Each is under its method's name: the screened hybrid HSE06; DD-PBE0, an unscreened hybrid with a share of 1/ε∞ = 0.333 of exact exchange (with ε∞ from r²SCAN in our DFT code); the meta-GGA r²SCAN; or the GGA PBEsol. With less exact exchange a trapped carrier tends to spread further. The cell has 160 sites, on r²SCAN's lattice from our DFT code, with the Γ point alone, a cutoff of 405 eV and the PAW files Al_GW, B, Mg_pv and O. The starting structure and the spin came from an earlier search over sites, shapes and spins, in r²SCAN and HSE06 in our DFT code. HSE06 relaxed it at that spin, aiming at forces under 0.05 eV/Å. Each method was then made self-consistent at that one structure and spin, from HSE06's orbitals. The contact term includes VASP's perturbative term for the core's polarisation at B and O, which VASP finds with a GGA's potential in every method. It leaves out the frozen core's polarisation at Al and Mg. The calculation is scalar-relativistic, with no spin–orbit coupling, and so has no g shift and no orbital term. It has no vibrations either. Nuclear spins, moments and abundances are from EasySpin's table, after Stone (IAEA INDC(NDS)-0658 and 0650).", "lab_check": "For nuclei other than transition-metal guests' own, the method passed its check against 73 measured couplings of 45 centres: HSE06's median error in a coupling's size was 7%, with 65 within 30%. DD-PBE0's was 7%, r²SCAN's 10% and PBEsol's 19%. HSE06's median error in 16 measured quadrupole couplings' sizes was 8%, and 58 of 71 centres had the point group of their source's model. Signs weren't checked, and many of the measured values were read from abstracts or from others' tables. Another 8 measured centres have no finished calculation.", "known_error": "In tests in HSE06 on a few centres, the largest coupling of the atom with the most spin changed by up to 7% in a cell twice as large (5 centres, in SiC, AlN, Si₃N₄ and HfO₂), by up to 3% with a higher cutoff and finer grids (9 centres), and by under 1% when relaxed further (10). In the first two of those tests, weaker couplings changed by up to 11% and 6%. All of those were at the Γ point. For five more centres in smaller cells of InGaZnO₄, In₂O₃ and ZnO, three of them at a mean-value point, the higher cutoff and finer grids changed none by over 4%. In narrower gaps the spin reaches further, and the errors are larger: for Se⁺ in Si, in PBEsol, 512 sites on a mesh changed the nearest Si's coupling by about 20%, and a weaker one by over a factor of two. Each PAW file was tested on a few small radicals or free ions, against all-electron X2C in PySCF in the same functional, with the coupling's operator by our own code. Each isotope below has VASP's error in a for the worst test with s-like spin, and for the worst with pure p or d spin, whose a comes from polarisation alone, where there was such a test. Those errors are percentages of the all-electron HSE06 value, and a positive one lies on the side away from zero. With p or d spin, much of r²SCAN's and PBEsol's difference from HSE06 in a is this error in the core's treatment, so b and the atoms' spins compare the functionals more fairly. The field gradients weren't tested in that way. Quadrupole couplings of B, Zn, Ga, Ge and In may be somewhat off. Searching 61 defects again, with three times the random moves, found a lower state at 7 of their 183 stable charges (4%).", "definitions": "Couplings are for H = S·A·I, with the state's whole spin S, and include the sign of the isotope's magnetic moment. The isotropic part a is the contact term. The axial part b is half of the dipolar principal value of largest size, so an axial tensor has a + 2b along its axis and a − b across it. At g = 2, 28.0 MHz splits a line by 1 mT. Vzz is the electric field gradient's principal value of largest size, and η is |Vxx − Vyy|/|Vzz|. In the methods other than HSE06, b and Vzz are from the principal values whose axes lie nearest to HSE06's. An atom's spin is the net spin, in electrons, of all the space that is nearer to it than to any other atom, so a vacancy's is shared among its neighbours. The parts by angular momentum are those within its PAW sphere, which misses much of a diffuse orbital and can take in some of a neighbour's. Places are in Å from the defect's middle. They and the axes are in the Cartesian frame of the primitive cell below. A small v is a vacancy.", "notes": ["The quadrupole coupling of Al may be somewhat too small, through its PAW file."], "structure_in_HSE06": {"in_words": "One Al lies on a 6-fold site of Mg, with 6 O at 1.91 to 2.07 Å. One B lies 0.70 Å from a 6-fold site of Mg, with 3 O at 1.53 Å and 3 Mg at 2.53 Å. Those two atoms are 3.50 Å apart.", "atoms_as_element_x_y_z_spin": ["Al -0.21 1.23 1.23 0.00", "B 0.21 -1.23 -1.23 0.66", "O -0.09 -2.70 -0.92 0.05", "O -0.09 -0.93 -2.70 0.05", "O 1.68 -0.93 -0.93 0.04", "O -0.20 1.44 -0.67 0.04", "O -0.20 -0.67 1.44 0.04", "O -2.17 1.28 1.28 0.00", "O 1.77 1.26 1.26 0.00", "O -0.20 3.29 1.31 0.00", "O -0.19 1.30 3.30 0.00", "Mg 1.97 -0.84 -3.00 0.01", "Mg 1.97 -3.00 -0.84 0.01", "Mg -0.19 -3.00 -2.99 0.01", "O -2.50 -0.82 -0.82 0.04", "Mg 1.83 -0.83 1.29 0.00", "Mg 1.83 1.29 -0.83 0.00", "Mg -2.26 1.21 -0.82 0.00", "Mg -2.26 -0.82 1.21 0.00"]}, "spin_on_all_atoms_by_element": {"HSE06": {"Al": 0.0, "B": 0.66, "Mg": 0.05, "O": 0.29}, "DD-PBE0": {"Al": 0.0, "B": 0.68, "Mg": 0.04, "O": 0.28}, "r²SCAN": {"Al": 0.0, "B": 0.66, "Mg": 0.06, "O": 0.28}, "PBEsol": {"Al": 0.0, "B": 0.54, "Mg": 0.14, "O": 0.32}}, "isotopes": {"¹¹B": {"I": "3/2", "γ/2π_MHz/T": 13.663, "Q_barn": 0.04059, "natural_abundance_percent": 80.1, "tests_on_radicals": {"with s-like spin": {"all_electron_a_in_HSE06_MHz": 375, "VASP's_error_percent": {"HSE06": 1, "r²SCAN": 2, "PBEsol": 4}}, "with pure p spin": {"all_electron_a_in_HSE06_MHz": -22.0, "VASP's_error_percent": {"HSE06": 99, "r²SCAN": -81, "PBEsol": 5}}, "VASP's_error_in_b_in_HSE06_percent": 2}}, "²⁷Al": {"I": "5/2", "γ/2π_MHz/T": 11.103, "Q_barn": 0.1466, "natural_abundance_percent": 100.0, "tests_on_radicals": {"with s-like spin": {"all_electron_a_in_HSE06_MHz": 640, "VASP's_error_percent": {"HSE06": -1, "r²SCAN": -5, "PBEsol": 0}}, "with pure p spin": {"all_electron_a_in_HSE06_MHz": -118, "VASP's_error_percent": {"HSE06": 4, "r²SCAN": 11, "PBEsol": -4}}, "VASP's_error_in_b_in_HSE06_percent": 0}}, "¹⁷O": {"I": "5/2", "γ/2π_MHz/T": -5.774, "Q_barn": -0.0256, "natural_abundance_percent": 0.038, "tests_on_radicals": {"with s-like spin": {"all_electron_a_in_HSE06_MHz": -275, "VASP's_error_percent": {"HSE06": 3, "r²SCAN": 15, "PBEsol": 6}}, "with pure p spin": {"all_electron_a_in_HSE06_MHz": -58.8, "VASP's_error_percent": {"HSE06": 5, "r²SCAN": 69, "PBEsol": 19}}, "VASP's_error_in_b_in_HSE06_percent": 2}}, "²⁵Mg": {"I": "5/2", "γ/2π_MHz/T": -2.608, "Q_barn": 0.199, "natural_abundance_percent": 10.0, "tests_on_radicals": {"with s-like spin": {"all_electron_a_in_HSE06_MHz": -177, "VASP's_error_percent": {"HSE06": 0, "r²SCAN": -6, "PBEsol": 0}}, "VASP's_error_in_b_in_HSE06_percent": 1}}}, "about_the_shells": "No symmetry was imposed on the runs. The approximate point group has those of the crystal's operations that keep the nearby atoms within 0.07 Å (0.2 Å in a flexible network, if its bonds match), and the main spins and their couplings within 15%, in HSE06 or on a mesh if one was run. Spins and tensors are averaged over it, since the supercell and its k-point often have less symmetry than the defect. Where they split like nuclei by more than that, the group found is too low. A shell is the nuclei of one element that lie about as far from the defect's middle and whose principal values match within about 5% of the largest, by symmetry or by chance. Its values are their mean, and its place, neighbours and axis are those of one of them. Only the defect's own atoms, those with the most spin and the most strongly coupled are given, and none that lies nearly as close to the defect's image in the next cell. The values are for one frozen structure, whose spin can be gathered on fewer atoms than ESR finds. A real centre that hops or tunnels between like distortions shows their average, and one on another of the host's sites may differ.", "approximate_point_group": "Cs", "shells": [{"nucleus": "¹¹B", "count": 1, "role": "the defect's own and the one with the most spin in HSE06", "place_Å": "0.21 -1.23 -1.23", "neighbours": "3 O at 1.53 Å and 3 Mg at 2.53 Å", "spin_on_each_atom": {"HSE06": 0.66, "DD-PBE0": 0.675, "r²SCAN": 0.658, "PBEsol": 0.543}, "spin_in_its_sphere_in_HSE06": {"s": 0.129, "p": 0.278}, "isotropic_a_MHz": {"HSE06": 656, "DD-PBE0": 667, "r²SCAN": 695, "PBEsol": 555}, "core's_part_of_a_in_HSE06_MHz": -35.7, "axial_b_MHz": {"HSE06": 38.2, "DD-PBE0": 39.3, "r²SCAN": 38.3, "PBEsol": 30.3}, "principal_values_in_HSE06_MHz": [732, 617, 617], "axis_of_b_in_HSE06": "-0.57 0.58 0.58", "quadrupole_coupling_eQVzz/h_MHz": {"HSE06": -1.49, "DD-PBE0": -1.61, "r²SCAN": -1.55, "PBEsol": -0.73}, "η_in_HSE06": 0.03}, {"nucleus": "²⁷Al", "count": 1, "role": "the defect's own", "place_Å": "-0.21 1.23 1.23", "from_the_nearest_atom_with_the_most_spin_Å": 3.5, "neighbours": "6 O at 1.91 to 2.07 Å", "spin_on_each_atom": {"HSE06": -0.001, "DD-PBE0": -0.001, "r²SCAN": -0.001, "PBEsol": 0.001}, "isotropic_a_MHz": {"HSE06": -1.02, "DD-PBE0": -1.81, "r²SCAN": -0.38, "PBEsol": 6.71}, "axial_b_MHz": {"HSE06": 0.52, "DD-PBE0": 0.53, "r²SCAN": 0.52, "PBEsol": 0.45}, "principal_values_in_HSE06_MHz": [-1.6, -1.49, 0.01], "axis_of_b_in_HSE06": "-0.04 0.71 0.71", "quadrupole_coupling_eQVzz/h_MHz": {"HSE06": -2.3, "DD-PBE0": -2.34, "r²SCAN": -2.17, "PBEsol": -2.11}, "η_in_HSE06": 0.91}, {"nucleus": "¹⁷O", "count": 2, "place_Å": "-0.09 -2.70 -0.92", "from_the_nearest_atom_with_the_most_spin_Å": 1.53, "neighbours": "1 B at 1.53 Å and 5 Mg at 2.09 to 2.39 Å", "spin_on_each_atom": {"HSE06": 0.045, "DD-PBE0": 0.046, "r²SCAN": 0.043, "PBEsol": 0.041}, "spin_in_its_sphere_in_HSE06": {"s": 0.007, "p": 0.021}, "isotropic_a_MHz": {"HSE06": -64.5, "DD-PBE0": -62.1, "r²SCAN": -70.8, "PBEsol": -73.7}, "core's_part_of_a_in_HSE06_MHz": 2.92, "axial_b_MHz": {"HSE06": -6.22, "DD-PBE0": -6.53, "r²SCAN": -6.2, "PBEsol": -4.85}, "principal_values_in_HSE06_MHz": [-77.0, -58.5, -58.1], "axis_of_b_in_HSE06": "-0.47 0.74 0.48", "quadrupole_coupling_eQVzz/h_MHz": {"HSE06": -4.25, "DD-PBE0": -4.26, "r²SCAN": -4.21, "PBEsol": -4.19}, "η_in_HSE06": 0.08}, {"nucleus": "¹⁷O", "count": 1, "place_Å": "1.68 -0.93 -0.93", "from_the_nearest_atom_with_the_most_spin_Å": 1.53, "neighbours": "1 B at 1.53 Å and 5 Mg at 2.09 to 2.38 Å", "spin_on_each_atom": {"HSE06": 0.043, "DD-PBE0": 0.044, "r²SCAN": 0.042, "PBEsol": 0.039}, "spin_in_its_sphere_in_HSE06": {"s": 0.006, "p": 0.02}, "isotropic_a_MHz": {"HSE06": -62.6, "DD-PBE0": -60.2, "r²SCAN": -68.8, "PBEsol": -71.7}, "core's_part_of_a_in_HSE06_MHz": 2.75, "axial_b_MHz": {"HSE06": -5.98, "DD-PBE0": -6.27, "r²SCAN": -5.97, "PBEsol": -4.65}, "principal_values_in_HSE06_MHz": [-74.5, -56.8, -56.4], "axis_of_b_in_HSE06": "0.76 -0.46 -0.46", "quadrupole_coupling_eQVzz/h_MHz": {"HSE06": -4.3, "DD-PBE0": -4.31, "r²SCAN": -4.27, "PBEsol": -4.25}, "η_in_HSE06": 0.06}, {"nucleus": "¹⁷O", "count": 2, "place_Å": "-0.20 -0.67 1.44", "from_the_nearest_atom_with_the_most_spin_Å": 2.76, "neighbours": "1 Al at 1.91 Å and 4 Mg at 1.99 to 2.17 Å", "spin_on_each_atom": {"HSE06": 0.041, "DD-PBE0": 0.041, "r²SCAN": 0.04, "PBEsol": 0.039}, "spin_in_its_sphere_in_HSE06": {"s": 0.005, "p": 0.019}, "isotropic_a_MHz": {"HSE06": -42.2, "DD-PBE0": -41.2, "r²SCAN": -43.9, "PBEsol": -48.0}, "core's_part_of_a_in_HSE06_MHz": 2.71, "axial_b_MHz": {"HSE06": -4.38, "DD-PBE0": -4.5, "r²SCAN": -4.61, "PBEsol": -3.86}, "principal_values_in_HSE06_MHz": [-51.0, -37.9, -37.8], "axis_of_b_in_HSE06": "0.00 0.14 0.99", "quadrupole_coupling_eQVzz/h_MHz": {"HSE06": -2.58, "DD-PBE0": -2.61, "r²SCAN": -2.52, "PBEsol": -2.32}, "η_in_HSE06": 0.9}, {"nucleus": "¹⁷O", "count": 1, "place_Å": "-2.50 -0.82 -0.82", "from_the_nearest_atom_with_the_most_spin_Å": 2.76, "neighbours": "5 Mg at 1.96 to 2.05 Å", "spin_on_each_atom": {"HSE06": 0.04, "DD-PBE0": 0.041, "r²SCAN": 0.04, "PBEsol": 0.038}, "spin_in_its_sphere_in_HSE06": {"s": 0.005, "p": 0.02}, "isotropic_a_MHz": {"HSE06": -41.4, "DD-PBE0": -40.7, "r²SCAN": -43.2, "PBEsol": -45.4}, "core's_part_of_a_in_HSE06_MHz": 2.86, "axial_b_MHz": {"HSE06": -4.53, "DD-PBE0": -4.65, "r²SCAN": -4.78, "PBEsol": -4.03}, "principal_values_in_HSE06_MHz": [-50.5, -36.9, -36.9], "axis_of_b_in_HSE06": "1.00 -0.01 -0.01", "quadrupole_coupling_eQVzz/h_MHz": {"HSE06": 1.6, "DD-PBE0": 1.63, "r²SCAN": 1.53, "PBEsol": 1.26}, "η_in_HSE06": 0.18}, {"nucleus": "¹⁷O", "count": 1, "place_Å": "1.93 -2.96 -2.95", "from_the_nearest_atom_with_the_most_spin_Å": 2.99, "neighbours": "6 Mg at 2.09 to 2.12 Å", "spin_on_each_atom": {"HSE06": 0.002, "DD-PBE0": 0.002, "r²SCAN": 0.002, "PBEsol": 0.004}, "spin_in_its_sphere_in_HSE06": {"s": 0.001}, "isotropic_a_MHz": {"HSE06": -7.66, "DD-PBE0": -6.07, "r²SCAN": -8.95, "PBEsol": -16.9}, "core's_part_of_a_in_HSE06_MHz": -0.16, "axial_b_MHz": {"HSE06": -0.35, "DD-PBE0": -0.35, "r²SCAN": -0.34, "PBEsol": -0.34}, "principal_values_in_HSE06_MHz": [-8.37, -7.31, -7.3], "axis_of_b_in_HSE06": "0.58 -0.57 -0.57", "quadrupole_coupling_eQVzz/h_MHz": {"HSE06": 0.46, "DD-PBE0": 0.46, "r²SCAN": 0.46, "PBEsol": 0.39}, "η_in_HSE06": 0.02}, {"nucleus": "²⁵Mg", "count": 1, "place_Å": "-0.19 -3.00 -2.99", "from_the_nearest_atom_with_the_most_spin_Å": 2.53, "neighbours": "6 O at 2.04 to 2.12 Å and 1 B at 2.53 Å", "spin_on_each_atom": {"HSE06": 0.006, "DD-PBE0": 0.005, "r²SCAN": 0.006, "PBEsol": 0.009}, "spin_in_its_sphere_in_HSE06": {"s": 0.002}, "isotropic_a_MHz": {"HSE06": -3.99, "DD-PBE0": -3.36, "r²SCAN": -4.12, "PBEsol": -6.97}, "axial_b_MHz": {"HSE06": -0.15, "DD-PBE0": -0.16, "r²SCAN": -0.14, "PBEsol": -0.13}, "principal_values_in_HSE06_MHz": [-4.29, -3.86, -3.8], "axis_of_b_in_HSE06": "0.09 0.70 0.70", "quadrupole_coupling_eQVzz/h_MHz": {"HSE06": -1.53, "DD-PBE0": -1.54, "r²SCAN": -1.44, "PBEsol": -1.13}, "η_in_HSE06": 0.35}], "agreement_between_methods": {"about": "Each is against HSE06. The overlap is 1 − Σ|s − s′|/Σ(|s| + |s′|) over all atoms, and is 1 where their spins are the same. The counts and the mean are over the shells above that have a principal value of 5 MHz or more in HSE06, and the mean is of the changes' sizes, in the principal value whose axis lies nearest to that of HSE06's largest.", "DD-PBE0": {"overlap_of_the_atoms'_spins": 0.98, "shells_with_the_same_sign_of_a": "6 of 6", "same_strongest_shell": true, "mean_change_in_the_largest_principal_value_percent": 5}, "r²SCAN": {"overlap_of_the_atoms'_spins": 0.99, "shells_with_the_same_sign_of_a": "6 of 6", "same_strongest_shell": true, "mean_change_in_the_largest_principal_value_percent": 8}, "PBEsol": {"overlap_of_the_atoms'_spins": 0.86, "shells_with_the_same_sign_of_a": "6 of 6", "same_strongest_shell": true, "mean_change_in_the_largest_principal_value_percent": 26}}, "host_crystal": {"space_group": "Fm-3m", "primitive_cell_Å": ["2.1019 -2.1019 0.0000", "-2.1019 0.0000 -2.1019", "2.1019 2.1019 0.0000"], "supercell_matrix": [[1, 4, 5], [-1, -2, 3], [3, -2, -1]], "nearest_image_Å": 12.6}, "run_times": ["a rough start in PBEsol or PBEsol+U, an HSE06 relaxation, and the couplings in HSE06 and then in the three other methods, in VASP (160 atoms): 5,316 s on 16 vCPUs (AMD EPYC)."]}